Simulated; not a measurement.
{"formula": "SmTiO3", "space_group": "Pnma", "property": "phonon spectrum", "method": {"name": "harmonic phonons by finite displacements in r²SCAN+U", "program": "Our DFT code for the forces and phonopy 4.13 for the interpolation, with our own scripts for the force constants and sums", "known_error": "In our tests of r²SCAN on magnetic insulators, mostly with a U, the highest optical frequency at Γ, without any longitudinal shift, was typically 1% from the measured one and at worst 35% (17 crystals), and the entropy, which lacks the spins' part, up to 22% too low (4)."}, "notes": ["The force constants are from frozen waves at 8 distinct wavevectors, on a superlattice that is at least 10 Å across.", "The LO–TO splitting is from Born charges and ε∞ found by perturbation theory in our DFT code with PBEsol+U, on the crystal as relaxed in PBEsol+U, with a U of 4 eV on Ti, so the longitudinal modes and the highest frequency are less sure than the rest.", "The optical frequencies at Γ are without the shift of the longitudinal modes.", "The sums over the modes are given whether or not the crystal survives to each temperature, and leave out anharmonicity, thermal expansion and the spins' part.", "The sums also lack the part of the 4f electrons that are held in the core.", "An instability between the calculated wavevectors could be missed, as could a weak one to a uniform strain.", "The Debye temperature is that of a Debye spectrum with the same mean frequency, and can lie far from the usual one, which rests on the sound waves.", "The dispersion's lines are in the reciprocal axes of the conventional cell, and run from Γ up to the wave that doubles the primitive cell. A point with * is interpolated, which is least sure for the lowest branches, and can make a real mode imaginary. At ζ = 0 the longitudinal modes have their shift for that direction.", "Wavevectors q are in the reciprocal axes of the conventional cell.", "Our tests of these vibrations against measurement had no crystal with a partly filled 4f shell in the core.", "The remaining notes are on the crystal's structure and ground state.", "Sm is calculated as trivalent, with its 4f electrons held in the core, so their moment and levels are left out. Its PAW file is pslibrary's, regenerated with an added f projector that was set by agreement with VASP.", "Sm's empty 4f level may really lie below the conduction band, and narrow the gap.", "r²SCAN+U can choose the wrong magnetic order, or give one to a crystal that really has none.", "A U can give moments to a compound with one d electron that really has none, as it does the metal SrVO₃, and VO₂, whose ions really pair."], "caution": "The crystal's structure or ground state is in some doubt; see the notes after the results.", "values": {"has_imaginary_modes": false, "highest_frequency_cm-1": 657, "optical_frequencies_at_gamma_cm-1": [94, 109, 111, 112, 123, 128, 133, 136, 164, 171, 180, 185, 197, 208, 228, 247, 258, 264, 269, 281, 284, 284, 299, 299, 301, 312, 322, 322, 334, 334, 339, 345, 348, 359, 366, 369, 382, 395, 411, 432, 434, 438, 462, 475, 481, 482, 487, 500, 501, 503, 514, 522, 525, 543, 608, 638, 648], "highest_longitudinal_frequency_at_gamma_cm-1": 656, "frequencies_at_zone_boundary_cm-1": {"q = (0, 1/2, 0)": [70, 70, 75, 75, 104, 104, 114, 114, 120, 120, 142, 142, 180, 180, 201, 201, 232, 232, 262, 262, 271, 271, 283, 283, 297, 297, 298, 298, 316, 316, 332, 332, 347, 347, 360, 360, 363, 363, 380, 380, 416, 416, 432, 432, 452, 452, 479, 479, 491, 491, 496, 496, 510, 510, 516, 516, 636, 636, 655, 655], "q = (1/2, 0, 1/2)": [78, 78, 98, 98, 102, 102, 103, 103, 117, 117, 158, 158, 180, 180, 212, 212, 228, 228, 230, 230, 242, 242, 267, 267, 279, 279, 295, 295, 316, 316, 322, 322, 346, 346, 351, 351, 400, 400, 402, 402, 403, 403, 411, 411, 433, 433, 480, 480, 502, 502, 504, 504, 524, 524, 545, 545, 601, 601, 644, 644], "q = (1/2, 1/2, 0)": [81, 81, 81, 81, 98, 98, 98, 98, 132, 132, 132, 132, 213, 213, 213, 213, 242, 242, 242, 242, 267, 267, 267, 267, 290, 290, 290, 290, 324, 324, 324, 324, 340, 340, 340, 340, 378, 378, 378, 378, 394, 394, 394, 394, 462, 462, 462, 462, 502, 502, 502, 502, 521, 521, 521, 521, 645, 645, 645, 645], "q = (1/2, 0, 0)": [82, 82, 86, 86, 107, 107, 112, 112, 121, 121, 132, 132, 168, 168, 222, 222, 232, 232, 248, 248, 249, 249, 265, 265, 274, 274, 301, 301, 305, 305, 309, 309, 340, 340, 353, 353, 387, 387, 390, 390, 402, 402, 423, 423, 428, 428, 491, 491, 497, 497, 516, 516, 521, 521, 529, 529, 621, 621, 648, 648], "q = (0, 0, 1/2)": [86, 86, 88, 88, 90, 90, 113, 113, 119, 119, 147, 147, 171, 171, 224, 224, 243, 243, 243, 243, 251, 251, 277, 277, 282, 282, 285, 285, 315, 315, 328, 328, 338, 338, 357, 357, 370, 370, 372, 372, 403, 403, 416, 416, 441, 441, 481, 481, 498, 498, 517, 517, 520, 520, 532, 532, 627, 627, 652, 652], "q = (0, 1/2, 1/2)": [87, 87, 96, 96, 96, 96, 106, 106, 112, 112, 124, 124, 213, 213, 224, 224, 240, 240, 244, 244, 255, 255, 271, 271, 279, 279, 287, 287, 333, 333, 341, 341, 348, 348, 354, 354, 370, 370, 370, 370, 408, 408, 409, 409, 439, 439, 446, 446, 500, 500, 506, 506, 516, 516, 539, 539, 642, 642, 648, 648], "q = (1/2, 1/2, 1/2)": [88, 88, 88, 88, 100, 100, 100, 100, 129, 129, 129, 129, 214, 214, 214, 214, 231, 231, 231, 231, 248, 248, 248, 248, 300, 300, 300, 300, 313, 313, 313, 313, 377, 377, 377, 377, 386, 386, 386, 386, 398, 398, 398, 398, 455, 455, 455, 455, 495, 495, 495, 495, 527, 527, 527, 527, 634, 634, 634, 634]}, "dispersion_cm-1": {"(ζ, 0, 0)": {"ζ = 0": [0, 0, 0, 94, 109, 111, 113, 123, 128, 133, 136, 164, 171, 180, 185, 197, 224, 228, 247, 258, 264, 272, 281, 284, 284, 299, 301, 303, 312, 322, 322, 334, 334, 339, 345, 348, 366, 369, 382, 395, 411, 422, 432, 434, 462, 472, 475, 481, 482, 487, 500, 503, 514, 522, 525, 543, 608, 638, 642, 648], "ζ = 1/4*": [46, 51, 82, 94, 102, 112, 112, 114, 121, 122, 132, 152, 167, 186, 201, 214, 218, 222, 247, 250, 253, 268, 271, 279, 282, 289, 297, 304, 307, 309, 325, 328, 330, 340, 350, 356, 374, 380, 381, 388, 411, 420, 421, 426, 443, 449, 484, 488, 494, 495, 503, 505, 517, 524, 526, 540, 612, 635, 643, 649], "ζ = 1/2": [82, 82, 86, 86, 107, 107, 112, 112, 121, 121, 132, 132, 168, 168, 222, 222, 232, 232, 248, 248, 249, 249, 265, 265, 274, 274, 301, 301, 305, 305, 309, 309, 340, 340, 353, 353, 387, 387, 390, 390, 402, 402, 423, 423, 428, 428, 491, 491, 497, 497, 516, 516, 521, 521, 529, 529, 621, 621, 648, 648]}, "(0, ζ, 0)": {"ζ = 0": [0, 0, 0, 94, 109, 111, 112, 123, 128, 133, 136, 164, 180, 185, 196, 202, 208, 228, 247, 258, 264, 269, 281, 284, 284, 299, 299, 301, 312, 322, 334, 334, 335, 345, 348, 348, 359, 366, 382, 395, 411, 432, 434, 438, 462, 467, 475, 481, 484, 487, 500, 501, 503, 514, 522, 543, 608, 638, 648, 656], "ζ = 1/4*": [36, 39, 65, 93, 101, 105, 110, 121, 127, 131, 131, 156, 180, 183, 197, 206, 210, 247, 248, 260, 264, 272, 273, 290, 295, 300, 300, 302, 311, 317, 323, 332, 346, 346, 355, 356, 358, 369, 373, 388, 403, 431, 436, 440, 457, 468, 476, 478, 483, 490, 495, 499, 504, 513, 518, 533, 619, 645, 646, 657], "ζ = 1/2": [70, 70, 75, 75, 104, 104, 114, 114, 120, 120, 142, 142, 180, 180, 201, 201, 232, 232, 262, 262, 271, 271, 283, 283, 297, 297, 298, 298, 316, 316, 332, 332, 347, 347, 360, 360, 363, 363, 380, 380, 416, 416, 432, 432, 452, 452, 479, 479, 491, 491, 496, 496, 510, 510, 516, 516, 636, 636, 655, 655]}, "(0, 0, ζ)": {"ζ = 0": [0, 0, 0, 94, 109, 111, 112, 123, 128, 133, 136, 164, 171, 180, 197, 208, 213, 228, 247, 258, 264, 269, 281, 284, 284, 299, 301, 305, 312, 322, 333, 334, 339, 345, 345, 348, 359, 366, 369, 382, 398, 432, 434, 438, 462, 475, 479, 481, 482, 499, 500, 501, 503, 514, 525, 543, 608, 638, 648, 652], "ζ = 1/4*": [48, 50, 86, 93, 97, 110, 114, 118, 121, 122, 125, 159, 170, 195, 212, 214, 214, 218, 240, 252, 260, 265, 280, 282, 285, 296, 297, 300, 303, 325, 327, 336, 337, 344, 347, 357, 361, 366, 377, 377, 395, 427, 427, 431, 442, 448, 462, 488, 500, 501, 508, 513, 517, 519, 522, 537, 613, 644, 645, 650], "ζ = 1/2": [86, 86, 88, 88, 90, 90, 113, 113, 119, 119, 147, 147, 171, 171, 224, 224, 243, 243, 243, 243, 251, 251, 277, 277, 282, 282, 285, 285, 315, 315, 328, 328, 338, 338, 357, 357, 370, 370, 372, 372, 403, 403, 416, 416, 441, 441, 481, 481, 498, 498, 517, 517, 520, 520, 532, 532, 627, 627, 652, 652]}}, "density_of_states": {"bin_width_cm-1": 40, "percent_of_modes": [0, 2, 12, 5, 3, 8, 10, 9, 9, 9, 7, 4, 9, 5, 0, 3, 4]}, "mean_frequency_cm-1": 326, "mean_frequency_by_element_cm-1": {"Sm": 132, "Ti": 305, "O": 398}, "debye_temperature_of_the_mean_frequency_K": 626, "widest_gap_cm-1": 56, "branch_groups": [{"branches": 56, "range_cm-1": [0, 545], "kinetic_energy_percent": {"O": 58, "Sm": 21, "Ti": 21}}, {"branches": 4, "range_cm-1": [601, 657], "kinetic_energy_percent": {"O": 93}}], "zero_point_energy_meV_per_atom": 60.7, "vibrational_free_energy_meV_per_atom": {"50 K": 60, "100 K": 59, "200 K": 50, "298 K": 33, "600 K": -57, "1000 K": -232}, "vibrational_entropy_J_per_K_mol_atoms": {"50 K": 1.3, "100 K": 4.8, "200 K": 13.0, "298 K": 20.2, "600 K": 35.6, "1000 K": 47.9}, "isochoric_heat_capacity_J_per_K_mol_atoms": {"50 K": 2.9, "100 K": 7.9, "200 K": 16.0, "298 K": 19.9, "600 K": 23.5, "1000 K": 24.4}, "isochoric_specific_heat_at_298_K_J_per_g_K": 0.404, "mean_on_site_force_constant_N_per_m": {"Sm": 205, "Ti": 294, "O": 166}, "rms_displacement_along_one_axis_at_298_K_Å": {"Sm": 0.069, "Ti": 0.06, "O": 0.079}, "rms_displacement_along_one_axis_at_0_K_Å": {"Sm": 0.032, "Ti": 0.037, "O": 0.056}, "rms_displacement_by_axis_at_298_K_Å": {"Sm": {"a": 0.066, "b": 0.07, "c": 0.071}, "Ti": {"a": 0.06, "b": 0.06, "c": 0.06}, "O": {"a": 0.079, "b": 0.079, "c": 0.078}}}, "structure": {"cell": {"a": 5.774, "b": 7.699, "c": 5.422}, "sites": [["Sm", "4c", 0.0712, 0.25, 0.4787], ["Ti", "4a", 0, 0, 0], ["O", "4c", 0.4668, 0.25, 0.6108], ["O", "8d", 0.1937, 0.5524, 0.6955]], "relaxed_in": "r²SCAN+U (U = 1.4 eV on Ti)", "starting_structure": "a calculated one from the Materials Project"}, "ground_state": {"method": "r²SCAN+U", "program": "our DFT code", "energy_above_hull_meV_per_atom": 0, "magnetic_order_without_4f_moments": "ferromagnetic"}, "notes_on_the_results": {"notes": ["The zone's boundary is listed only where a wave doubles the cell. The softest mode there has 72% of its kinetic energy on Sm, 15% on O and 13% on Ti, and moves the atoms mostly along c. Sm moves furthest.", "The forces are those of its calculated ferromagnetic order at 0 K.", "The remaining notes are on the crystal's structure and ground state.", "The lowest calculated mixture of competing phases rests on the fitted energy of Ti, with which that metal's compounds are usually off by 0.1 eV for each of its atoms, and seldom by over 0.3. Alloys and other metal-rich compounds of Ti are left out in r²SCAN+U, and one of them might lower the mixture."]}, "run_times": {"this_property": ["Our DFT code, r²SCAN+U single point, 81 runs (spin-polarised): from 19 s (20 atoms, 128 k-points) to 2.5 min (40 atoms, 4×4×4 k-mesh) on 16 vCPUs (AMD EPYC), summing to 2.0 h.", "Our DFT code, PBEsol+U single point, 5 runs (20 atoms, spin-polarised): from 13 s (36 k-points) to 81 s (160 k-points) on 4 vCPUs (AMD EPYC), summing to 2.4 min.", "Our DFT code, PBEsol+U search for the lowest filling of the orbitals, 2 runs (20 atoms, 18 k-points, spin-polarised, light settings): 11 s to 1.9 min each on 4 vCPUs (AMD EPYC).", "Our DFT code, PBEsol+U relaxation (20 atoms, 36 k-points, spin-polarised, 6 steps): 2.1 min on 4 vCPUs (AMD EPYC).", "Our DFT code, PBEsol+U single point with band energies, 2 runs (20 atoms, 160 k-points, spin-polarised): 18 s (bands at 23 k-points) and 23 s (bands at 73 k-points) on 16 vCPUs (AMD EPYC).", "Our DFT code, PBEsol+U DFPT permittivity and Born charges with their ground state (20 atoms, 72 k-points, 288-point k-mesh for the field's response in a reduced basis, spin-polarised): 3.7 min on 16 vCPUs (AMD EPYC).", "phonopy, phonon spectrum and thermal properties from given force constants (20 atoms): 8 s on 4 vCPUs (Intel Xeon).", "phonopy, phonon density of states from given force constants (20 atoms): 2 s on 4 vCPUs (Intel Xeon).", "phonopy, phonon dispersion from given force constants (20 atoms): 2 s on 4 vCPUs (Intel Xeon).", "Together these used 34 vCPU-hours."]}}